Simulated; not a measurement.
{"formula": "Cs2CuFe3F12", "space_group": "P-1", "property": "electric field gradients and quadrupole couplings", "method": {"name": "r²SCAN+U (U = 2.5 eV on Fe)", "program": "dft", "known_error": "In our tests on 74 crystals, none a known magnet or with a U, 83 quadrupole couplings lay typically 10% from the measured ones, but small ones can be far off, and in four salts with nearly degenerate d orbitals Fe's Mössbauer splittings were mostly 1.6 to 3 times too large."}, "notes": ["The gradients are for atoms at rest. Vzz is the tensor's principal value of largest size. A coupling is the size of eQVzz/h, for the isotope's tabulated quadrupole moment Q (Stone, IAEA, INDC(NDS)-0833, 2021). A site's number counts its element's sites in the structure's order.", "The gradients are those of the magnetic state, whose order, uneven filling of the orbitals or slight distortion can give a site a gradient or an asymmetry that the structure's symmetry forbids. Where it makes a site's atoms differ, the largest is given. An NQR line leaves out the hyperfine field of that order, which would split it.", "The remaining notes are on the crystal's structure and ground state.", "r²SCAN+U can choose the wrong magnetic order, or give one to a crystal that really has none.", "With a U, an order of the d orbitals can distort a crystal far more than it really does."], "caution": "The crystal's structure or ground state is in some doubt; see the notes after the results.", "values": {"sites": {"Cs": {"Vzz_1e21_V_per_m2": -3.62, "asymmetry": 0.46, "isotope": "133Cs", "quadrupole_coupling_size_MHz": 0.3, "highest_NQR_line_MHz": 0.063}, "Cu": {"Vzz_1e21_V_per_m2": -21.8, "asymmetry": 0.72, "Vzz_axis": "at 90° to its shortest bond (to F)", "isotope": "63Cu", "quadrupole_coupling_size_MHz": 116, "highest_NQR_line_MHz": 62.8}, "Fe1": {"Vzz_1e21_V_per_m2": 2.9, "asymmetry": 0.79}, "Fe2": {"Vzz_1e21_V_per_m2": 17.8, "asymmetry": 0.27}, "Fe3": {"Vzz_1e21_V_per_m2": 5.27, "asymmetry": 0.76}, "F1": {"Vzz_1e21_V_per_m2": 9.85, "asymmetry": 0.35}, "F2": {"Vzz_1e21_V_per_m2": 9.46, "asymmetry": 0.23}, "F3": {"Vzz_1e21_V_per_m2": 10.5, "asymmetry": 0.34}, "F4": {"Vzz_1e21_V_per_m2": 7.03, "asymmetry": 0.37}, "F5": {"Vzz_1e21_V_per_m2": 6.65, "asymmetry": 0.39}, "F6": {"Vzz_1e21_V_per_m2": 7.51, "asymmetry": 0.36}}}, "structure": {"cell": {"a": 7.207, "b": 7.318, "c": 7.45, "alpha": 91.33, "beta": 118.03, "gamma": 119.27}, "sites": [["Cs", "2i", 0.2565, 0.3739, 0.6318], ["Cu", "1a", 0, 0, 0], ["Fe", "1c", 0, 0.5, 0], ["Fe", "1d", 0.5, 0, 0], ["Fe", "1f", 0.5, 0, 0.5], ["F", "2i", 0.1261, 0.3155, 0.0738], ["F", "2i", 0.242, 0.6899, 0.3022], ["F", "2i", 0.2441, 0.0706, 0.9327], ["F", "2i", 0.25, 0.6625, 0.9337], ["F", "2i", 0.2764, 0.0869, 0.3456], ["F", "2i", 0.3546, 0.9201, 0.6708]], "relaxed_in": "r²SCAN+U (U = 2.5 eV on Fe)", "starting_structure": "a calculated one from the Alexandria database"}, "ground_state": {"method": "r²SCAN+U", "program": "dft", "energy_above_hull_meV_per_atom": 0, "magnetic_order": "ferrimagnetic", "kind_of_order_is_decided_in_this_method": false}, "notes_on_the_results": {"notes": ["By Löwdin's projections, Cu's d orbitals hold 9.17 electrons, and dxy + dx²−y² − (dxz + dyz)/2 − dz² is −0.68, with z along the axis of Vzz. These counts move charge from anions to cations, so they compare only between sites with like neighbours, and to about 0.03 electron. A positive imbalance makes Vzz more positive, but uneven p orbitals, which aren't counted, often outweigh it.", "The remaining notes are on the crystal's structure and ground state.", "The crystal's relaxation began in space group R-3m with 18 atoms in the primitive cell, and didn't keep that symmetry.", "The magnetic order is undecided, since the runs disagree on how the lowest states rank.", "The electrons with a U may settle in several states, and this is the lowest that a search found in this cell.", "The crystal has moments on Cu, which has no U, and in our tests on such compounds the gap in r²SCAN+U was typically a third of HSE06's."]}, "run_times": {"this_property": ["r²SCAN+U single point with electric field gradients (18 atoms, 5×5×5 k-mesh, spin-polarised): 1.8 min on 16 vCPUs (Intel Xeon).", "r²SCAN+U single point (18 atoms, 5×5×5 k-mesh, spin-polarised): 2.0 min on 16 vCPUs (Intel Xeon).", "Together these used 61 vCPU-minutes."]}}